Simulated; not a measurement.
{"formula": "Ba2P6O17", "space_group": "P2_1/c", "property": "relaxed structure and formation energy", "method": {"name": "r²SCAN", "program": "dft", "known_error": "On oxides and halides in our tests, it missed measured formation enthalpies by 0.07 eV per atom and volumes by 1% on average. Its competing phases and elements may have used any of our builds. Put on one zero, their energies agreed within 0.13 meV per atom in nine of ten, but about one magnetic run in fifty ended in another state."}, "notes": ["The hull is built from a list of measured and predicted phases of these elements, in the same method. Most of those were relaxed by a learned potential and then loosely by DFT, which in a few left the potential's cell as it was.", "A label such as P1 counts that element's sites, in the structure's order.", "The formation energy is relative to bcc Ba, black P (measured enthalpies usually start from red P or else from white P, which lies higher) and O₂ molecules.", "The relaxed crystal is itself among the listed phases, one from the Materials Project.", "The gap in r²SCAN is typically 20 to 30% too narrow, by our tests."], "caution": "Some of these results are doubtful; see the notes after them.", "values": {"formation_energy_eV_per_atom": -2.545, "energy_above_hull_meV_per_atom": 28, "cohesive_energy_eV_per_atom": 5.45, "band_gap_eV": 6.02, "gap_is_direct": false, "least_direct_gap_eV": 6.06, "density_g_per_cm3": 2.68, "volume_Å3_per_atom": 18.17, "magnetic_order": "none", "dimensions_of_bonding": 3, "is_polar": false, "nearest_neighbours_Å": {"P–O": 1.46, "Ba–O": 2.56}, "neighbours": {"Ba": "6 O at 2.56 to 2.80 Å [BaO₆ octahedron, angles 76 to 106°]", "P1, P2 and P3": "4 O at 1.46 to 1.64 Å", "O1": "2 P at 1.59 Å (180° apart)", "O2, O5, O8 and O9": "1 P at 1.46 to 1.48 Å and 1 Ba at 2.56 to 2.66 Å", "O3, O4 and O7": "2 P at 1.56 to 1.64 Å (129 to 141° apart)", "O6": "1 P at 1.49 Å and 2 Ba at 2.76 and 2.80 Å"}, "lowest_mixture_of_other_formulas": [{"formula": "BaP4O11", "space_group": "P2_1/c", "share_of_atoms": 0.64, "formation_energy_eV_per_atom": -2.469, "structure_is_from": "the Materials Project"}, {"formula": "BaP2O6", "space_group": "P2_1/c", "share_of_atoms": 0.36, "formation_energy_eV_per_atom": -2.737, "structure_is_from": "the Materials Project"}], "energy_above_that_mixture_meV_per_atom": 21}, "structure": {"cell": {"a": 6.467, "b": 18.628, "c": 8.005, "beta": 109.6}, "sites": [["Ba", "4e", 0.418, 0.0773, 0.6535], ["P", "4e", 0.0155, 0.0314, 0.1879], ["P", "4e", 0.1581, 0.682, 0.0272], ["P", "4e", 0.1861, 0.6711, 0.4083], ["O", "2a", 0, 0, 0], ["O", "4e", -0.0393, 0.6362, 0.975], ["O", "4e", -0.0136, 0.6177, 0.3504], ["O", "4e", 0.0708, 0.7374, 0.4604], ["O", "4e", 0.1858, 0.5126, 0.2736], ["O", "4e", 0.2387, 0.0158, 0.3159], ["O", "4e", 0.2407, 0.6945, 0.2403], ["O", "4e", 0.3534, 0.6656, 0.9781], ["O", "4e", 0.381, 0.645, 0.5494]], "relaxed_in": "r²SCAN", "before_relaxation": {"source": "a calculated one from the Materials Project", "space_group": "P2_1/c", "cell": {"a": 6.169, "b": 19.132, "c": 8.155, "beta": 110.45}, "sites": [["Ba", "4e", 0.4011, 0.0775, 0.6501], ["P", "4e", 0, 0.0338, 0.1797], ["P", "4e", 0.2033, 0.6846, 0.0303], ["P", "4e", 0.2205, 0.6714, 0.4101], ["O", "2a", 0, 0, 0], ["O", "4e", 0.0035, 0.6357, 0.9639], ["O", "4e", 0.0052, 0.619, 0.3575], ["O", "4e", 0.1014, 0.7369, 0.463], ["O", "4e", 0.2208, 0.5155, 0.2947], ["O", "4e", 0.2321, 0.0192, 0.3172], ["O", "4e", 0.2717, 0.6949, 0.242], ["O", "4e", 0.4213, 0.6734, 0.9951], ["O", "4e", 0.4307, 0.6452, 0.5493]]}}, "notes_on_the_results": {"notes": ["DFT reaches this structure both by itself and after a learned potential has taken the relaxation's first steps. No distortion of lower symmetry was looked for, except any that an order of spins or orbitals brings, so the crystal may be unstable against one.", "The crystal's relaxation moved far from the starting structure.", "Through its 6 O, Ba shares an edge with 1 Ba, and corners with 6 P. Through its 4 O, P1 shares corners with 3 Ba and 2 P (P–O–P 129 to 180°). Through its 4 O, P2 shares corners with 2 Ba and 2 P (P–O–P 132 to 141°). Through its 4 O, P3 shares corners with 1 Ba and 3 P (P–O–P 129 to 141°).", "The crystal lies 28 meV per atom above another structure of this formula, one from the Materials Project in space group P2_1. That structure has a formation energy of −2.573 eV per atom and 14.2 Å³ per atom, and is listed with 50 atoms in its primitive cell. On its own mesh of k-points, that structure's gap is 6.3 eV in r²SCAN.", "No moments survive from a start with parallel spins.", "The band gap is indirect, from the zone-boundary point k = (0, 0.5, 0.5) to Γ. The least direct gap lies at Γ. Here k is in the reciprocal axes of the conventional cell."]}, "run_times": {"relaxation_and_ground_state": ["The learned potential PET-MAD, first guess at the structure, which DFT may not use (50 atoms): 21 s on 4 vCPUs (Intel Xeon).", "r²SCAN single point, 3 runs (50 atoms): from 27 s (10 k-points, spin-polarised) to 34 s (40 k-points) on 16 vCPUs (Intel Xeon), summing to 92 s.", "r²SCAN relaxation, 2 runs (50 atoms, 10 k-points): 18 s (8 steps) and 21 s (7 steps) on 16 vCPUs (AMD EPYC).", "r²SCAN single point with band energies, 2 runs (50 atoms, 10 k-points): 34 s (bands at 15 k-points) and 76 s (bands at 43 k-points) on 16 vCPUs (Intel Xeon).", "Together these used 66 vCPU-minutes."]}}